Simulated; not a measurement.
{"formula": "PaHBr2", "space_group": "R3m", "property": "orbital make-up of the electronic states", "method": {"name": "r²SCAN+rVV10, with Löwdin's projections of the states", "program": "our DFT code", "known_error": "In our tests on 61 crystals, our DFT code and VASP agreed within 0.05 eV on a centre and 1 point on a share nine times in ten, but another choice of orbitals often changes a share by 10 to 60% of itself, and typically moves a centre by 0.1 eV, or by 0.3 for an early metal's d and 0.7 for a metal's p."}, "notes": ["Our DFT code projects the states on free atoms' orbitals, made orthogonal by Löwdin's method, and our own script averages over energy, so counts and shares are approximate.", "A shell's centre is the mean energy of the middle 80% of its filled states, over all its element's atoms, and its marks are the means around their 10% and 90% points. Its count includes its share of the bonds, so a formally empty shell has one too.", "Energies are from the Fermi level, and states are counted down to −12 eV, or −17 for Pa 6d and Br 4p. A shell may have gaps between its marks, so its centre is a mean and needn't be a level. Weight in a distant band can pull a mark far out, and the centre too.", "In reality the 5f states of Pa are much changed by spin–orbit coupling and by correlation, which are left out, so their figures are only a rough guide.", "Densities of states are of both spins, and are converged to about 5%, except beside narrow peaks and in dips. Those at the Fermi level are averaged over about 0.1 eV, so beside a steep edge they take in its tail.", "The rest of the states lies in shells that aren't named, such as most elements' outer s, or in no orbital, as between the atoms. Most metals' empty p shells aren't projected on, so their neighbours' counts and shares take in part of that weight.", "The d shell of Pa is wide enough to take in part of the neighbours' states, so its weight in the filled states and at the Fermi level can be too high.", "These states are calculated without spin–orbit coupling, which would split Br 4p.", "The remaining notes are on the crystal's structure and ground state.", "Few compounds of Pa have been made, so a missing competing phase is likelier than usual.", "A partly filled 5f shell has several states in r²SCAN, and a calculation can end in one that is up to 0.1 eV per atom above the lowest, with another gap and another ranking of the magnetic orders. In our tests, r²SCAN's volumes for metals with moments on uranium, plutonium or americium ran from 6% too small to 15% too large.", "The ground state's moments on protactinium are the spins alone, without the orbital moments that spin–orbit coupling brings. The real moments on protactinium, and their order, may be quite different, and in many such metals they vanish.", "DFT can miss strong correlation in the 5f bands of protactinium, so the real states at the Fermi level may be quite different.", "Without a U, r²SCAN+rVV10 can turn an insulating oxide or halide with moments into a metal.", "r²SCAN+rVV10 can give a metal moments that are too large, or that the real one lacks, and can choose the wrong order."], "caution": "The crystal's structure or ground state is in some doubt; see the notes after the results.", "structure": {"cell": {"a": 3.852, "c": 21.693}, "sites": [["Pa", "3a", 0, 0, 0], ["H", "3a", 0, 0, 0.3333], ["Br", "3a", 0, 0, 0.5724], ["Br", "3a", 0, 0, 0.7609]], "relaxed_in": "r²SCAN+rVV10", "starting_structure": "a calculated one from the Alexandria database"}, "values": {"filled_shells": {"Pa 6d": {"electrons_per_atom": 2.1, "centre_eV": -5.21, "lower_mark_eV": -7.0, "upper_mark_eV": -1.3}, "Pa 5f": {"electrons_per_atom": 2.0, "centre_eV": -1.11, "lower_mark_eV": -4.9, "upper_mark_eV": -0.4}, "H 1s": {"electrons_per_atom": 1.0, "centre_eV": -5.5, "lower_mark_eV": -7.3, "upper_mark_eV": -4.4}, "Br 4p": {"electrons_per_atom": 5.1, "centre_eV": -5.26, "lower_mark_eV": -6.5, "upper_mark_eV": -4.5}}, "states_at_the_fermi_level_per_eV_per_atom": 0.046, "mean_states_per_eV_per_atom_in_ranges_from_the_fermi_level": {"−1.5 to 0 eV": 0.33, "−0.3 to 0 eV": 0.11, "0 to 0.3 eV": 0.08, "0 to 1.5 eV": 1.23}, "shares_at_the_fermi_level_percent": {"Pa 5f": 64, "Pa 6d": 32, "Br 4p": 2, "the rest": 2}, "states_at_the_fermi_level_per_eV_per_atom_of_its_element": {"Pa 6d": 0.059, "Pa 5f": 0.12, "H 1s": 0.0, "Br 4p": 0.002}}, "ground_state": {"method": "r²SCAN+rVV10", "program": "our DFT code", "energy_above_hull_meV_per_atom": 0, "magnetic_order": "ferromagnetic", "kind_of_order_is_decided_in_this_method": false}, "notes_on_the_results": {"notes": ["Within 1.5 eV of the Fermi level the density of states, per eV and atom and averaged over about 0.1 eV, is highest (2.39) at the upper end of that range. Unaveraged, it is under 0.002, as in a gap or a very light band, from about −4.17 to −0.87 eV.", "The remaining notes are on the crystal's structure and ground state.", "The crystal's relaxation began in space group Cm with 4 atoms in the primitive cell, and ended within 0.03 Å of the higher symmetry of space group R3m.", "The magnetic order is undecided, since the lowest states are too close to rank with confidence."]}, "run_times": {"this_property": ["Our DFT code, r²SCAN+rVV10 single point with density of states (4 atoms, 11×11×11 k-mesh, 20×20×20 k-mesh for the density of states, spin-polarised): 30 s on 16 vCPUs (AMD EPYC)."]}}